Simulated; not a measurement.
{"formula": "Y3Mg3Ag2", "space_group": "P-62m", "property": "relaxed structure and formation energy", "method": {"name": "r²SCAN", "program": "dft", "known_error": "On alloys and other crystals with few anions or none in our tests, it missed measured formation enthalpies by 0.05 eV per atom and volumes by 1.5% on average. Its competing phases and elements may have used any of our builds. Put on one zero, their energies agreed within 0.13 meV per atom in nine of ten, but about one magnetic run in fifty ended in another state."}, "notes": ["A learned potential took the relaxation's first steps, and DFT finished it. No distortion of lower symmetry was looked for, except any that an order of spins or orbitals brings, so the crystal may be unstable against one.", "The hull is built from a list of measured and predicted phases of these elements, in the same method. Most of those were relaxed by a learned potential and then loosely by DFT, which in a few left the potential's cell as it was.", "In our tests the cohesive energies of 22 transition metals missed by 0.4 eV per atom on average, and a compound carries its elements' errors in proportion.", "The states at the Fermi level are averaged over about 0.1 eV.", "The formation energy is relative to hcp Y (ferromagnetic in r²SCAN, unlike the real metal; the moments lower that metal by about 40 meV per Y atom), hcp Mg and fcc Ag.", "Our list of phases has no other structure of this formula, so none was compared."], "values": {"formation_energy_eV_per_atom": -0.178, "energy_above_hull_meV_per_atom": 64, "cohesive_energy_eV_per_atom": 3.08, "band_gap_eV": 0.0, "states_at_fermi_level_per_eV_per_atom": 0.91, "unenhanced_sommerfeld_coefficient_mJ_per_K2_per_mol_of_atoms": 2.16, "density_g_per_cm3": 4.52, "volume_Å3_per_atom": 25.5, "magnetic_order": "none", "dimensions_of_bonding": 3, "is_polar": false, "nearest_neighbours_Å": {"Y–Ag": 3.04, "Mg–Ag": 3.1}, "neighbours": {"Y": "4 Ag at 3.04 Å and 6 Mg (2 at 3.36 and 4 at 3.42 Å)", "Mg": "2 Ag at 3.10 Å, 2 Mg at 3.14 Å and 6 Y (2 at 3.36 and 4 at 3.42 Å)", "Ag": "6 Y at 3.04 Å and 3 Mg at 3.10 Å"}, "shortest_distances_of_other_pairs_Å": {"Y–Y": 3.81, "Ag–Ag": 3.81}, "lowest_mixture_of_other_formulas": [{"formula": "YMgAg", "space_group": "P-62m", "share_of_atoms": 0.75, "formation_energy_eV_per_atom": -0.284, "structure_is_from": "the Materials Project"}, {"formula": "YMg", "space_group": "Pm-3m", "share_of_atoms": 0.25, "formation_energy_eV_per_atom": -0.112, "structure_is_from": "the Materials Project"}], "energy_above_that_mixture_meV_per_atom": 64}, "structure": {"cell": {"a": 7.859, "c": 3.814}, "sites": [["Y", "3f", 0.4166, 0, 0], ["Mg", "3g", 0.7691, 0, 0.5], ["Ag", "2d", "1/3", "2/3", 0.5]], "relaxed_in": "r²SCAN", "before_relaxation": {"source": "a calculated one from the Alexandria database", "space_group": "P-62m", "cell": {"a": 7.878, "c": 3.825}, "sites": [["Y", "3f", 0.4155, 0, 0], ["Mg", "3g", 0.7693, 0, 0.5], ["Ag", "2d", "1/3", "2/3", 0.5]]}}, "notes_on_the_results": {"notes": ["No lower state came from starting with parallel or opposed spins. The first, coarse run had moments, which died in the relaxation."]}, "run_times": {"relaxation_and_ground_state": ["The learned potential PET-MAD, first guess at the structure, which DFT may not use (8 atoms): 15 s on 4 vCPUs (Intel Xeon).", "r²SCAN single point, 11 runs: from 10 s (8 atoms, 250 k-points, light settings) to 42 s (8 atoms, 225 k-points, spin-polarised, light settings) on 4 vCPUs (AMD EPYC), summing to 3.9 min.", "r²SCAN single point, 3 runs (16 atoms, spin-polarised, light settings): from 19 s (5×5×5 k-mesh) to 60 s (162 k-points) on 16 vCPUs (AMD EPYC), summing to 1.7 min.", "r²SCAN relaxation, 3 runs (8 atoms): from 14 s (637 k-points, 5 steps) to 19 s (250 k-points, spin-polarised, 4 steps) on 16 vCPUs (AMD EPYC), summing to 50 s.", "r²SCAN single point with band energies (8 atoms, 250 k-points, bands at 128 k-points): 11 s on 16 vCPUs (AMD EPYC).", "Together these used 61 vCPU-minutes."]}}